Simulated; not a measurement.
{"formula": "BaAg4Te3", "space_group": "P4/mmm", "property": "relaxed structure and formation energy", "method": {"name": "r²SCAN+rVV10", "program": "dft", "known_error": "On compounds with a large volume per atom in our tests, it missed measured formation enthalpies by 0.06 eV per atom and volumes by 1.7% on average. Its competing phases and elements may have used any of our builds. Put on one zero, their energies agreed within 0.13 meV per atom in nine of ten, but about one magnetic run in fifty ended in another state."}, "notes": ["A learned potential took the relaxation's first steps, and DFT finished it. No distortion of lower symmetry was looked for, except any that an order of spins or orbitals brings, so the crystal may be unstable against one.", "The values with spin–orbit coupling rest on a further run, with no atom moved. All the others leave it out.", "The hull is built from a list of measured and predicted phases of these elements, in the same method. Most of those were relaxed by a learned potential and then loosely by DFT, which in a few left the potential's cell as it was.", "In our tests the cohesive energies of 22 transition metals missed by 0.4 eV per atom on average, and a compound carries its elements' errors in proportion.", "A label such as Te1 counts that element's sites, in the structure's order.", "The formation energy is relative to fcc Ag, bcc Ba and trigonal Te.", "Our list of phases has no other structure of this formula, so none was compared.", "r²SCAN+rVV10 puts Cu's and Ag's filled d levels too high, so such a compound's gap is typically 0.6 to 1.1 eV too narrow, and can close.", "With spin–orbit coupling a gap in r²SCAN+rVV10 is usually too narrow, so it needn't be nearer the real one than the gap without."], "caution": "Some of these results are doubtful; see the notes after them.", "values": {"formation_energy_eV_per_atom": -0.557, "energy_above_hull_meV_per_atom": 47, "cohesive_energy_eV_per_atom": 3.36, "band_gap_eV": 0.47, "gap_is_direct": false, "least_direct_gap_eV": 0.65, "density_g_per_cm3": 7.28, "volume_Å3_per_atom": 27.12, "magnetic_order": "none", "formation_energy_with_spin_orbit_eV_per_atom": -0.55, "band_gap_with_spin_orbit_eV": 0.3, "least_direct_gap_with_spin_orbit_eV": 0.53, "dimensions_of_bonding": 3, "is_polar": false, "nearest_neighbours_Å": {"Ag–Te": 2.88, "Ba–Te": 3.63}, "neighbours": {"Ag": "4 Te (2 at 2.88 and 2 at 2.89 Å) and 4 Ag at 3.11 Å [AgTe₄ tetrahedron, angles 99 to 115°]", "Ba": "8 Te at 3.63 Å [BaTe₈ cube]", "Te1": "8 Ag at 2.89 Å", "Te2": "4 Ag at 2.88 Å and 4 Ba at 3.63 Å"}, "lowest_mixture_of_other_formulas": [{"formula": "BaAg2Te2", "space_group": "Pnma", "share_of_atoms": 0.625, "formation_energy_eV_per_atom": -0.917, "structure_is_from": "the Materials Project"}, {"formula": "Ag2Te", "space_group": "P2_1/c", "share_of_atoms": 0.375, "formation_energy_eV_per_atom": -0.081, "structure_is_from": "the Materials Project"}], "energy_above_that_mixture_meV_per_atom": 47}, "structure": {"cell": {"a": 4.399, "c": 11.216}, "sites": [["Ag", "4i", 0, 0.5, 0.3331], ["Ba", "1a", 0, 0, 0], ["Te", "1b", 0, 0, 0.5], ["Te", "2h", 0.5, 0.5, 0.1671]], "relaxed_in": "r²SCAN+rVV10", "before_relaxation": {"source": "a calculated one from the Alexandria database", "space_group": "P4/mmm", "cell": {"a": 4.488, "c": 11.223}, "sites": [["Ag", "4i", 0, 0.5, 0.3326], ["Ba", "1a", 0, 0, 0], ["Te", "1b", 0, 0, 0.5], ["Te", "2h", 0.5, 0.5, 0.1673]]}}, "notes_on_the_results": {"notes": ["With a gap as narrow as this crystal's, r²SCAN+rVV10 can put the wrong valley lowest, as it does in Ge.", "Through its 4 Te, Ag shares edges with 5 Ag and 2 Ba, and corners with 10 Ag (Ag–Te–Ag 99 to 180°) and 4 Ba. Through its 8 Te, Ba shares faces with 4 Ba, edges with 8 Ag and 4 Ba, and corners with 16 Ag.", "The relaxed crystal is itself among the listed phases, one from Alexandria.", "No moments survive from a start with parallel spins.", "The band gap is indirect, from a point near k = (0.19, 0, 0.46) to X. The least direct gap lies at X. Here k is in the reciprocal axes of the conventional cell."]}, "run_times": {"relaxation_and_ground_state": ["The learned potential PET-MAD, first guess at the structure, which DFT may not use (8 atoms): 11 s on 4 vCPUs (Intel Xeon).", "r²SCAN+rVV10 single point, 4 runs (8 atoms): from 7 s (64 k-points) to 15 s (256 k-points) on 4 vCPUs (AMD EPYC), summing to 47 s.", "r²SCAN+rVV10 relaxation (8 atoms, 100 k-points, 5 steps): 13 s on 4 vCPUs (AMD EPYC).", "r²SCAN+rVV10 single point with band energies, 4 runs (8 atoms, 100 k-points): from 9 s (bands at 15 k-points) to 18 s (bands at 74 k-points) on 4 vCPUs (AMD EPYC), summing to 45 s.", "r²SCAN+rVV10+SOC single point with band energies, 2 runs (8 atoms, 64 k-points): 13 s (bands at 10 k-points) and 17 s (with a search for the band edges over many further k-points) on 16 vCPUs (AMD EPYC).", "Together these used 16 vCPU-minutes."]}}